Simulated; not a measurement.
{"material": "amorphous SiO₂/largely crystalline HfO₂ with an oxide layer of Pr, at 10.9×10¹⁴ cations/cm²", "family": "thinner and thicker dipole layers between amorphous silica and largely crystalline hafnia", "design": {"dopant": "Pr", "codopant": null, "share": 50, "cations": 12}, "added_cations_1e14_per_cm2": {"Pr": 10.88}, "method": "Learned potentials made this structure. NEP89 quenched the two films, and PET-MAD relaxed them, and then, with every mass set to 25 u, melted the middle of the stack at 5000 K, held it at 3200 K for 4.5 ps, cooled it to 1400 K in 9 ps and then to 100 K, and relaxed it. r²SCAN in our DFT code at 500 eV (PAW, Γ point, dipole correction) then relaxed it for up to 12 steps, towards 0.12 eV/Å. Atoms tagged 0 stayed where the potentials put them, and those tagged 2 moved as one body. The undoped stacks' and crystalline oxides' values were calculated beforehand in our DFT code, with the same PAW files. A threshold shift is the vacuum step of a blank, which is the same stack with a layer of HfO₂, less this stack's. The learned potential is poor for open 4f shells, so it melted La in place of Pr, and only the DFT relaxation tells the two apart. There Pr is trivalent, with its 4f electrons held in the core, so their levels are left out of the gap. The blank's layer has as many cations as this one. What HSE06 adds to the blank is taken from a blank with eight. No cell was tested for whether bonds still join the silica to the hafnia.", "check_against_measurements": "At this dose the method failed its check. With La, Al and Y, mean shifts from the blank were 0.37 V off, where predicting no shift gives 0.29, though the three came out in the measured order. From the stack with no layer, which wasn't the check's zero, they were 0.20 V off. The measured values were interpolated or scaled from other doses, and the other elements and quantities are unchecked at this one. No measured shift was compared for Pr.", "limits": "There is no silicon channel, gate metal or fixed charge, and the layer was put at the interface by hand. The potentials have no explicit long-range electrostatics. PET-MAD's energies favour large dipoles more than r²SCAN's do, so it probably exaggerates differences between layers. The slab's free faces can set its gap. The melt's height is fixed by an assumed volume for each oxide, which the added thickness mostly repeats.", "note": "This is one small glass. Its step scatters from glass to glass by 0.6 to 1.2 V, depending on the layer, so only the mean of many is a prediction. A state's shares are as our DFT code divides it among the atoms, and another division would give other shares.", "caution": "Some of these results are doubtful; see the notes after them.", "zero_of_the_shifts": "The blank only adds HfO₂ to HfO₂, which should shift nothing, yet its vacuum step lies 0.41 ± 0.05 V from that of the stack with no layer, for an unknown cause. So the zero of these shifts is unsure by about that much, and those from the blank were mostly more negative than the measured ones.", "threshold_shift_of_all_cells_V": {"mean": -0.858, "standard_error": 0.08, "cells": 127, "mean_from_the_stack_with_no_layer": -0.445}, "r2SCAN": {"vacuum_step_hafnia_less_silica_eV": 0.896, "slab_gap_eV": 3.35, "highest_filled_state_shares": {"O": 0.95, "Si": 0.0, "Hf": 0.05, "Pr": 0.0}, "lowest_empty_state_shares": {"O": 0.69, "Si": 0.24, "Hf": 0.0, "Pr": 0.07}, "threshold_shift_V": -2.446, "largest_force_left_eV_per_angstrom": 0.62, "dopants": {"Pr": {"effective_coordination_number": 5.78, "oxygen_bond_angstrom": 2.445, "share_of_its_oxygens_on_Si": 0.43, "share_of_its_oxygens_on_Hf": 0.59}}, "Si_O_Si_bridges": 39, "oxygens_on_one_Si": 18, "O_O_bonds": 0}, "structure_from_the_learned_potentials": {"cell_angstrom": [10.5, 10.5, 31.0], "elements": "O Si Si O O O Si O O O O Si O Si Si O Si Si O O O Si Si O O O O O O O O O Si O O O Si Si O O O Si O O O O Si O Si O Si O O O O Si O O Si Si O O Si Si O O Si O Si O O O Hf O O Hf O O Hf O O O Hf Hf Hf O O Hf O O Hf O O Hf O O O Hf O O O O O O Hf Hf O O O O O O O O O O O Hf Hf O O O O O O Hf Hf O O Hf O O Hf Hf Hf O O O O Hf O Hf Hf Hf O O O O O Pr O Pr Pr O O O O Pr O Pr Pr O O Pr Pr O Pr O Pr Pr O Pr O O", "tags": "110111100111101011111011101101111001010000000011000001100111110010010000122122112221122122111222111111122111211212221221112122122211222221111221111111111111111111111111111111", "positions_angstrom": [[1.691, 2.735, 9.642], [1.711, 8.17, 9.504], [0.545, 3.571, 8.906], [0.789, 0.414, 9.888], [10.373, 4.405, 10.088], [8.57, 2.266, 10.745], [2.91, 0.76, 13.195], [4.433, 6.752, 5.319], [5.133, 9.379, 5.815], [3.365, 0.046, 17.628], [4.843, 5.538, 9.583], [9.779, 5.652, 10.936], [6.894, 6.21, 14.446], [8.955, 9.348, 6.955], [8.796, 9.609, 12.291], [5.259, 4.156, 5.375], [9.415, 2.414, 16.289], [5.403, 5.723, 14.886], [4.678, 7.669, 11.796], [3.489, 0.94, 9.658], [6.876, 2.932, 12.552], [8.358, 6.497, 8.209], [4.189, 9.107, 11.337], [3.627, 1.942, 14.025], [2.059, 1.399, 11.923], [4.256, 7.725, 7.756], [8.784, 6.442, 9.808], [8.885, 5.093, 12.184], [6.817, 6.023, 8.133], [3.964, 10.196, 12.53], [10.082, 3.303, 15.062], [1.806, 7.705, 13.802], [5.078, 0.589, 9.507], [9.848, 2.943, 7.931], [9.446, 10.3, 8.169], [7.877, 8.31, 12.609], [4.066, 5.213, 5.753], [2.053, 1.316, 10.294], [5.896, 3.523, 7.785], [5.955, 1.586, 5.86], [10.474, 4.151, 5.642], [6.244, 3.152, 6.239], [1.408, 8.662, 7.992], [2.59, 8.597, 5.752], [10.284, 9.016, 6.03], [8.441, 7.936, 7.529], [7.049, 2.702, 10.947], [8.3, 0.357, 13.212], [6.064, 0.06, 6.473], [7.864, 3.404, 6.053], [1.165, 8.214, 6.459], [2.559, 4.74, 5.305], [1.379, 4.453, 7.808], [8.855, 10.012, 10.726], [2.712, 8.897, 10.567], [1.242, 4.994, 6.257], [0.971, 6.608, 6.288], [2.484, 6.682, 9.385], [0.905, 9.041, 14.04], [10.043, 9.925, 9.646], [5.94, 1.764, 10.192], [6.846, 4.2, 10.189], [9.262, 3.897, 6.717], [3.867, 6.323, 8.546], [0.184, 8.442, 9.982], [5.434, 0.229, 7.973], [4.122, 8.143, 6.158], [0.489, 6.441, 11.6], [6.134, 4.733, 8.846], [9.126, 5.378, 7.359], [7.634, 10.082, 6.316], [3.843, 5.244, 7.352], [5.247, 1.858, 21.442], [5.496, 7.585, 23.878], [5.495, 10.308, 23.685], [0.254, 2.282, 20.249], [8.996, 7.585, 23.877], [7.248, 5.099, 25.639], [2.314, 4.791, 21.563], [4.093, 4.23, 18.203], [8.998, 10.308, 23.685], [0.245, 2.658, 25.689], [8.996, 3.806, 25.266], [9.282, 4.941, 21.489], [3.596, 2.073, 18.078], [3.745, 5.099, 25.64], [8.994, 2.334, 23.877], [5.124, 5.829, 17.956], [3.745, 7.907, 25.692], [7.246, 2.657, 25.695], [4.314, 7.826, 20.444], [0.314, 1.245, 22.015], [7.439, 5.954, 21.959], [8.997, 9.055, 25.268], [0.246, 7.907, 25.691], [0.247, 10.35, 25.642], [9.198, 8.216, 19.605], [0.603, 7.546, 20.298], [7.094, 5.462, 18.02], [7.833, 2.847, 16.301], [6.274, 10.166, 15.718], [5.077, 4.191, 15.43], [2.519, 8.664, 20.647], [0.245, 5.1, 25.64], [1.997, 3.805, 25.266], [8.687, 6.692, 18.165], [9.888, 5.921, 16.819], [2.08, 5.955, 19.96], [7.246, 10.348, 25.642], [3.538, 0.916, 22.012], [0.581, 3.817, 21.605], [8.998, 5.059, 23.682], [3.988, 3.688, 21.678], [1.997, 10.308, 23.685], [5.497, 5.059, 23.684], [5.497, 2.334, 23.879], [7.028, 1.083, 22.016], [5.497, 3.806, 25.267], [7.246, 6.47, 24.166], [1.815, 4.431, 13.483], [2.014, 2.942, 19.465], [9.81, 5.767, 19.665], [1.997, 2.333, 23.877], [6.381, 3.484, 20.784], [3.746, 2.658, 25.692], [3.746, 1.219, 24.168], [3.03, 3.85, 14.993], [7.247, 7.907, 25.694], [1.995, 5.059, 23.683], [1.996, 9.055, 25.267], [0.273, 6.31, 22.022], [3.854, 6.375, 22.027], [0.245, 6.469, 24.165], [5.497, 9.055, 25.268], [0.245, 1.219, 24.167], [1.996, 7.585, 23.875], [3.746, 10.349, 25.643], [4.543, 5.631, 13.497], [8.977, 3.25, 20.378], [1.706, 10.311, 21.541], [5.003, 1.42, 19.571], [7.245, 1.219, 24.168], [3.746, 6.47, 24.166], [5.613, 5.068, 21.597], [1.889, 10.373, 14.118], [2.102, 5.43, 15.929], [1.024, 8.079, 18.294], [7.997, 8.376, 17.269], [5.824, 9.05, 20.456], [6.718, 6.289, 12.151], [4.269, 7.763, 18.394], [0.128, 5.719, 14.636], [7.334, 2.791, 18.683], [2.448, 2.801, 16.549], [5.376, 6.147, 19.96], [0.846, 0.419, 19.676], [9.418, 0.804, 16.01], [6.12, 1.884, 14.98], [4.858, 6.697, 16.074], [2.646, 8.517, 16.834], [1.288, 4.701, 17.986], [7.969, 0.441, 19.047], [5.396, 1.884, 17.151], [2.696, 6.219, 12.174], [9.353, 2.504, 12.799], [9.997, 2.669, 17.837], [5.863, 10.029, 18.109], [10.314, 9.291, 12.856], [7.97, 8.976, 15.085], [9.938, 10.036, 17.954], [0.196, 8.788, 15.478], [8.195, 9.683, 21.304], [0.158, 9.019, 21.624], [5.29, 9.707, 10.321]]}, "structure_after_r2SCAN": {"cell_angstrom": [10.5, 10.5, 31.0], "elements": "O Si Si O O O Si O O O O Si O Si Si O Si Si O O O Si Si O O O O O O O O O Si O O O Si Si O O O Si O O O O Si O Si O Si O O O O Si O O Si Si O O Si Si O O Si O Si O O O Hf O O Hf O O Hf O O O Hf Hf Hf O O Hf O O Hf O O Hf O O O Hf O O O O O O Hf Hf O O O O O O O O O O O Hf Hf O O O O O O Hf Hf O O Hf O O Hf Hf Hf O O O O Hf O Hf Hf Hf O O O O O Pr O Pr Pr O O O O Pr O Pr Pr O O Pr Pr O Pr O Pr Pr O Pr O O", "tags": "110111100111101011111011101101111001010000000011000001100111110010010000122122112221122122111222111111122111211212221221112122122211222221111221111111111111111111111111111111", "positions_angstrom": [[1.676, 2.692, 9.581], [1.69, 8.155, 9.506], [0.545, 3.571, 8.906], [0.755, 0.357, 9.856], [10.398, 4.452, 10.048], [8.639, 2.198, 10.786], [2.64, 0.766, 13.196], [4.433, 6.752, 5.319], [5.133, 9.379, 5.815], [2.815, -0.229, 17.11], [4.864, 5.554, 9.581], [9.729, 5.627, 10.926], [6.705, 6.179, 14.197], [8.955, 9.348, 6.955], [8.56, 9.407, 12.076], [5.259, 4.156, 5.375], [9.011, 2.351, 15.971], [5.201, 5.59, 14.448], [4.619, 7.734, 11.934], [3.472, 0.937, 9.684], [6.836, 2.73, 12.526], [8.358, 6.497, 8.209], [4.106, 9.139, 11.41], [3.302, 1.966, 14.023], [1.888, 1.407, 11.88], [4.256, 7.725, 7.756], [8.747, 6.428, 9.797], [8.801, 5.079, 12.13], [6.817, 6.023, 8.133], [3.774, 10.239, 12.578], [9.653, 3.355, 14.813], [1.55, 7.836, 13.684], [5.066, 0.579, 9.517], [9.848, 2.943, 7.931], [9.446, 10.3, 8.169], [7.933, 7.954, 12.318], [4.066, 5.213, 5.753], [1.996, 1.286, 10.266], [5.896, 3.523, 7.785], [5.955, 1.586, 5.86], [10.474, 4.151, 5.642], [6.244, 3.152, 6.239], [1.408, 8.662, 7.992], [2.59, 8.597, 5.752], [10.284, 9.016, 6.03], [8.441, 7.936, 7.529], [7.116, 2.624, 10.934], [7.783, -0.046, 13.039], [6.064, 0.06, 6.473], [7.864, 3.404, 6.053], [1.165, 8.214, 6.459], [2.559, 4.74, 5.305], [1.379, 4.453, 7.808], [8.665, 9.901, 10.537], [2.668, 8.892, 10.578], [1.242, 4.994, 6.257], [0.971, 6.608, 6.288], [2.491, 6.676, 9.394], [0.533, 9.096, 13.816], [9.995, 9.882, 9.635], [5.991, 1.742, 10.117], [6.858, 4.155, 10.173], [9.262, 3.897, 6.717], [3.867, 6.323, 8.546], [0.15, 8.398, 9.952], [5.434, 0.229, 7.973], [4.122, 8.143, 6.158], [0.408, 6.438, 11.618], [6.134, 4.733, 8.846], [9.126, 5.378, 7.359], [7.634, 10.082, 6.316], [3.843, 5.244, 7.352], [4.602, 1.578, 20.952], [4.812, 7.287, 23.337], [4.811, 10.01, 23.144], [-0.42, 2.098, 19.806], [8.311, 7.286, 23.336], [6.563, 4.8, 25.098], [1.661, 4.414, 20.994], [3.278, 4.126, 17.396], [8.314, 10.01, 23.144], [-0.439, 2.36, 25.148], [8.312, 3.507, 24.725], [8.59, 4.711, 20.989], [2.943, 1.677, 17.634], [3.061, 4.801, 25.099], [8.31, 2.036, 23.336], [4.545, 5.599, 17.342], [3.061, 7.609, 25.151], [6.561, 2.359, 25.154], [3.664, 7.497, 19.911], [-0.375, 0.956, 21.465], [6.734, 5.684, 21.401], [8.313, 8.756, 24.727], [-0.438, 7.608, 25.15], [-0.438, 10.051, 25.101], [8.564, 7.966, 19.129], [-0.036, 7.32, 19.828], [6.483, 5.208, 17.576], [7.39, 2.534, 15.905], [5.696, 10.018, 15.321], [4.849, 4.199, 15.238], [1.911, 8.426, 20.127], [-0.44, 4.801, 25.099], [1.312, 3.506, 24.725], [8.055, 6.464, 17.704], [9.261, 5.827, 16.328], [1.443, 5.752, 19.503], [6.561, 10.049, 25.101], [2.865, 0.647, 21.477], [-0.148, 3.588, 21.191], [8.313, 4.76, 23.141], [3.361, 3.373, 21.237], [1.312, 10.009, 23.144], [4.812, 4.761, 23.142], [4.812, 2.036, 23.338], [6.367, 0.813, 21.486], [4.812, 3.507, 24.726], [6.561, 6.172, 23.625], [1.767, 4.509, 13.492], [1.392, 2.901, 19.24], [9.194, 5.498, 19.132], [1.312, 2.035, 23.336], [5.671, 3.192, 20.212], [3.062, 2.36, 25.151], [3.061, 0.92, 23.627], [2.699, 3.834, 15.168], [6.562, 7.608, 25.152], [1.311, 4.76, 23.142], [1.312, 8.756, 24.726], [-0.464, 6.1, 21.497], [3.206, 6.074, 21.482], [-0.439, 6.171, 23.624], [4.812, 8.757, 24.727], [-0.44, 0.92, 23.626], [1.311, 7.287, 23.334], [3.062, 10.05, 25.102], [4.659, 5.325, 12.943], [8.286, 3.004, 19.94], [1.102, 10.093, 20.982], [4.34, 1.051, 19.095], [6.561, 0.921, 23.627], [3.061, 6.172, 23.624], [4.928, 4.777, 21.053], [1.518, 10.42, 14.038], [1.618, 5.563, 15.804], [0.357, 7.888, 17.827], [7.336, 8.181, 16.863], [5.23, 8.65, 19.952], [6.614, 6.071, 11.849], [3.765, 7.525, 17.834], [-0.291, 5.625, 14.227], [6.75, 2.508, 18.241], [1.661, 2.574, 16.244], [4.555, 5.73, 19.352], [0.34, 0.289, 19.089], [9.325, 0.829, 15.484], [5.662, 1.702, 14.597], [4.416, 6.651, 15.421], [2.067, 8.103, 16.378], [0.583, 4.582, 17.644], [7.421, 0.22, 18.548], [4.696, 1.798, 16.732], [2.628, 6.245, 12.27], [9.209, 1.874, 13.006], [9.435, 2.609, 17.535], [5.275, 9.742, 17.675], [10.157, 9.553, 12.522], [7.162, 8.532, 14.65], [9.368, 9.774, 17.446], [-0.453, 8.652, 15.019], [7.604, 9.441, 20.794], [-0.471, 8.817, 21.082], [5.228, 9.727, 10.396]]}, "notes_on_the_results": {"known_limit": "Where our DFT code holds a lanthanide's 4f shell in the core, it uses pslibrary's PAW files with an added f projector. That projector was set by agreement with VASP, so a repeat in VASP isn't wholly independent. "}, "run_times": ["melt and quench of 2 cells with the learned potential PET-MAD, 64 runs (174 atoms): 2,315 to 6,805 s each on 4 vCPUs (AMD EPYC, Intel Xeon).", "r²SCAN relaxation in our DFT code, 128 runs (174 atoms): 188 to 1,014 s each on 16 vCPUs (AMD EPYC, Intel Xeon).", "HSE06 single point in our DFT code, 4 runs (174 atoms): 614 to 946 s each on 16 vCPUs (AMD EPYC, Intel Xeon)."]}